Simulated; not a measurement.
{"formula": "Ba3EuBr4F4", "space_group": "P4mm", "property": "orbital make-up of the electronic states", "method": {"name": "r²SCAN+rVV10, with Löwdin's projections of the states", "program": "our DFT code", "known_error": "In our tests on 61 crystals, our DFT code and VASP agreed within 0.05 eV on a centre and 1 point on a share nine times in ten, but another choice of orbitals often changes a share by 10 to 60% of itself, and typically moves a centre by 0.1 eV, or by 0.3 for an early metal's d and 0.7 for a metal's p."}, "notes": ["Our DFT code projects the states on free atoms' orbitals, made orthogonal by Löwdin's method, and our own script averages over energy, so counts and shares are approximate.", "A shell's centre is the mean energy of the middle 80% of its filled states, over all its element's atoms, and its marks are the means around their 10% and 90% points. Its count includes its share of the bonds, so a formally empty shell has one too.", "What a shell has below the lowest energy that is counted, as in the 2s bands of N, O and F, is left out, so its count can be short.", "Energies are from the valence-band top, and states are counted down to −12 eV, or −17 for Ba 5p. A shell may have gaps between its marks, so its centre is a mean and needn't be a level. Weight in a distant band can pull a mark far out, and the centre too.", "The shares of the highest filled and the lowest empty state are means over any states that are degenerate with them. Those within 0.3 eV can differ, since a flatter band nearby can outweigh that state.", "The rest of the states lies in shells that aren't named, such as most elements' outer s, or in no orbital, as between the atoms. Most metals' empty p shells aren't projected on, so their neighbours' counts and shares take in part of that weight.", "The empty d shell of Ba is projected on for the shares, and not for the counts.", "The d shells of Ba and Eu are wide enough to take in part of the neighbours' states, so their weight in the filled states can be too high.", "These states are calculated without spin–orbit coupling, which would split Ba 5p, Br 4p and Eu 4f.", "The remaining notes are on the crystal's structure and ground state.", "r²SCAN can make the volume of a compound of divalent Eu 5% too small.", "r²SCAN puts europium's filled 4f states too high, so the real gap may be much wider than r²SCAN's.", "r²SCAN+rVV10 can choose the wrong magnetic order, or give one to a crystal that really has none."], "caution": "The crystal's structure or ground state is in some doubt; see the notes after the results.", "values": {"filled_shells": {"Ba 5p": {"electrons_per_atom": 5.9, "centre_eV": -14.39, "lower_mark_eV": -14.6, "upper_mark_eV": -13.5}, "Eu 5d": {"electrons_per_atom": 0.7, "centre_eV": -6.13, "lower_mark_eV": -7.4, "upper_mark_eV": -4.2}, "Eu 4f": {"electrons_per_atom": 7.0, "centre_eV": -0.08, "lower_mark_eV": -0.1, "upper_mark_eV": 0.0}, "Br 4p": {"electrons_per_atom": 5.6, "centre_eV": -4.88, "lower_mark_eV": -5.8, "upper_mark_eV": -4.3}, "F 2p": {"electrons_per_atom": 5.6, "centre_eV": -6.98, "lower_mark_eV": -7.3, "upper_mark_eV": -6.4}}, "shares_within_0.3_eV_of_the_valence_band_top_percent": {"Eu 4f": 99}, "shares_within_0.3_eV_of_the_conduction_band_bottom_percent": {"Ba 5d": 74, "Eu 5d": 4, "Br 4p": 1, "F 2p": 1, "the rest": 19}, "shares_of_the_highest_filled_state_percent": {"Eu 4f": 99, "F 2p": 1, "Eu 5d": 1}, "shares_of_the_lowest_empty_state_percent": {"Ba 5d": 71, "Eu 5d": 8, "Eu 4f": 1, "the rest": 20}, "other_spins_edge_below_the_valence_band_top_eV": 4.02, "other_spins_edge_above_the_conduction_band_bottom_eV": 0.03, "top_and_bottom_have_opposite_spins": false}, "structure": {"cell": {"a": 4.42, "c": 14.713}, "sites": [["Ba", "1a", 0, 0, 0], ["Ba", "1a", 0, 0, 0.4862], ["Ba", "1b", 0.5, 0.5, 0.6841], ["Eu", "1b", 0.5, 0.5, 0.1842], ["Br", "1a", 0, 0, 0.2584], ["Br", "1a", 0, 0, 0.7667], ["Br", "1b", 0.5, 0.5, 0.4034], ["Br", "1b", 0.5, 0.5, 0.9187], ["F", "2c", 0.5, 0, 0.0978], ["F", "2c", 0.5, 0, 0.5855]], "relaxed_in": "r²SCAN+rVV10", "starting_structure": "a calculated one, made by putting other elements into a structure from the Materials Project or the Crystallography Open Database and relaxing it with the learned potential PET-OMat"}, "ground_state": {"method": "r²SCAN+rVV10", "program": "our DFT code", "energy_above_hull_meV_per_atom": 12, "magnetic_order": "ferromagnetic", "kind_of_order_is_decided_in_this_method": false}, "notes_on_the_results": {"notes": ["The highest energy at which Ba 5p holds most of the states is −14.10 eV, and the next band begins 6.30 eV above that.", "The remaining notes are on the crystal's structure and ground state.", "The magnetic order is undecided, since the lowest states are too close to rank with confidence."]}, "run_times": {"this_property": ["Our DFT code, r²SCAN+rVV10 single point with density of states, 2 runs (12 atoms, 108 k-points, 676-point k-mesh for the density of states, spin-polarised): 50 to 83 s each on 16 vCPUs.", "Of these, the runs added for the analysis of the shells (methods run: r²SCAN+rVV10) used 13 vCPU-minutes.", "Of these, the runs added for the analysis of the band edges (methods run: r²SCAN+rVV10) used 22 vCPU-minutes.", "A calculation may also rest on runs that weren't added for it."]}}